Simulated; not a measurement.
{"formula": "TlMnSeF2", "space_group": "P4/mmm", "property": "band gap", "method": {"name": "HSE06, without phonons or spin–orbit coupling", "program": "dft", "known_error": "In our tests HSE06 left no gap in two magnets that are measured to have one of about 1 eV or more."}, "notes": ["The calculation keeps the crystal's symmetry, so it could miss a gap that needs orbitals or charges to order, or atoms to pair.", "The remaining notes are on the crystal's structure and ground state.", "Without a U, r²SCAN can turn an insulating oxide or halide with moments into a metal.", "r²SCAN can give a metal moments that are too large, or that the real one lacks, and can choose the wrong order."], "caution": "The crystal's structure or ground state is in some doubt; see the notes after the results.", "values": {"band_gap_eV": 0.0}, "structure": {"cell": {"a": 4.097, "c": 5.506}, "sites": [["Tl", "1a", 0, 0, 0], ["Mn", "1d", 0.5, 0.5, 0.5], ["Se", "1c", 0.5, 0.5, 0], ["F", "2e", 0, 0.5, 0.5]], "relaxed_in": "r²SCAN", "starting_structure": "a calculated one from the Alexandria database"}, "ground_state": {"method": "r²SCAN", "program": "dft", "energy_above_hull_meV_per_atom": 97, "band_gap_eV": 0.0, "band_gap_with_spin_orbit_eV": 0.0, "magnetic_order": "antiferromagnetic"}, "notes_on_the_results": {"notes": ["The remaining notes are on the crystal's structure and ground state.", "Against the structure on which the magnetic orders were first compared, the lowest one's relaxation strains the crystal by up to 1.9%."]}, "run_times": {"this_property": ["HSE06 single point with band energies (10 atoms, 147 k-points, bands at 6 k-points, spin-polarised): 55 s on 16 vCPUs (Intel Xeon).", "HSE06 single point with band energies (10 atoms, 147 k-points, bands at 6 k-points, spin-polarised): 39 s on 32 vCPUs (Intel Xeon).", "PBEsol+U single point, 2 runs (10 atoms, 16 k-points, spin-polarised): 6 to 7 s each on 4 vCPUs (Intel Xeon).", "PBEsol+U search for the lowest filling of the orbitals (10 atoms, 16 k-points, spin-polarised, light settings): 9 s on 4 vCPUs (Intel Xeon).", "Together these used 37 vCPU-minutes."]}}